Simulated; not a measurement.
{"material": "amorphous SiO₂/largely crystalline HfO₂ with an oxide layer of 75% Pm and 25% Mg", "family": "dipole layers between amorphous silica and largely crystalline hafnia", "design": {"dopant": "Pm", "codopant": "Mg", "share": 25}, "added_cations_1e14_per_cm2": {"Mg": 1.81, "Pm": 5.44}, "method": "Learned potentials made this structure. NEP89 quenched the two films, and PET-MAD relaxed them, and then, with every mass set to 25 u, melted the middle of the stack at 5000 K, held it at 3200 K for 4.5 ps, cooled it to 1400 K in 9 ps and then to 100 K, and relaxed it. r²SCAN in our DFT code at 500 eV (PAW, Γ point, dipole correction) then relaxed it for up to 12 steps, towards 0.12 eV/Å. Atoms tagged 0 stayed where the potentials put them, and those tagged 2 moved as one body. The undoped stacks' and crystalline oxides' values were calculated beforehand in our DFT code, with the same PAW files. A threshold shift is the vacuum step of a blank, which is the same stack with a layer of HfO₂, less this stack's. The learned potential is poor for open 4f shells, so it melted La in place of Pm, and only the DFT relaxation tells the two apart. There Pm is trivalent, with its 4f electrons held in the core, so their levels are left out of the gap.", "check_against_measurements": "This method missed its check: for six elements, differences between mean shifts were 0.32 V off, where 0.25 was allowed and predicting no change gives 0.44. That supports a large change's direction, and not its size. The other quantities are unchecked. No measured shift was compared for Pm.", "limits": "There is no silicon channel, gate metal or fixed charge, and the layer was put at the interface by hand. The potentials have no explicit long-range electrostatics. PET-MAD's energies favour large dipoles more than r²SCAN's do, so it probably exaggerates differences between layers. The slab's free faces can set its gap. The melt's height is fixed by an assumed volume for each oxide, which the added thickness mostly repeats.", "note": "This is one small glass. Its step scatters from glass to glass by 0.6 to 1.2 V, depending on the layer, so only the mean of many is a prediction. A state's shares are as our DFT code divides it among the atoms, and another division would give other shares.", "caution": "Some of these results are doubtful; see the notes after them.", "zero_of_the_shifts": "The blank only adds HfO₂ to HfO₂, which should shift nothing, yet its vacuum step lies 0.26 ± 0.05 V from that of the stack with no layer, for an unknown cause. So the zero of these shifts is unsure by about that much, and those from the blank were mostly more negative than the measured ones.", "threshold_shift_of_all_cells_V": {"mean": -0.619, "standard_error": 0.078, "cells": 128, "mean_from_the_stack_with_no_layer": -0.355}, "r2SCAN": {"vacuum_step_hafnia_less_silica_eV": -0.918, "slab_gap_eV": 4.058, "highest_filled_state_shares": {"O": 0.95, "Si": 0.0, "Hf": 0.04, "Pm": 0.01, "Mg": 0.0}, "lowest_empty_state_shares": {"O": 0.41, "Si": 0.0, "Hf": 0.56, "Pm": 0.02, "Mg": 0.0}, "threshold_shift_V": -0.69, "largest_force_left_eV_per_angstrom": 0.085, "dopants": {"Mg": {"effective_coordination_number": 4.13, "oxygen_bond_angstrom": 2.023, "share_of_its_oxygens_on_Si": 0.7, "share_of_its_oxygens_on_Hf": 0.3}, "Pm": {"effective_coordination_number": 5.02, "oxygen_bond_angstrom": 2.34, "share_of_its_oxygens_on_Si": 0.42, "share_of_its_oxygens_on_Hf": 0.62}}, "Si_O_Si_bridges": 41, "oxygens_on_one_Si": 14, "O_O_bonds": 0}, "structure_from_the_learned_potentials": {"cell_angstrom": [10.5, 10.5, 29.0], "elements": "O O O Si O Si O Si O O O Si Si O Si O Si O O Si O O O Si Si O O O Si Si O Si O Si O Si O Si O Si O O Si O Si O O O O Si O O O O O O O O O O Si O Si O Si O O O O O Si O Hf Hf O Hf O O O O O O Hf O Hf Hf O Hf O Hf O O O O O Hf Hf Hf O O Hf O Hf O O O O Hf Hf O O O Hf O O O Hf O O Hf O O O Hf O O O O O O Hf O Hf O O O Hf O O Hf O O Hf O O O O O Pm O Pm O Pm Mg O Pm O Pm Mg O Pm O O", "tags": "1110100110100011111010010000001110010101011001001011010100111100100011102221121221221211112211121112121211212121221211222122212121112122121212211111111111111111111", "positions_angstrom": [[2.866, 5.574, 10.026], [1.816, 0.782, 9.746], [4.419, 0.454, 9.924], [3.048, 6.274, 8.572], [5.918, 6.114, 10.161], [3.704, 4.766, 6.106], [3.866, 1.414, 7.617], [9.831, 9.564, 13.404], [1.653, 8.515, 10.008], [5.513, 8.206, 5.492], [7.171, 5.3, 12.426], [8.765, 9.824, 6.424], [5.03, 0.634, 8.434], [2.208, 0.648, 5.668], [3.397, 1.214, 13.594], [6.203, 8.534, 12.536], [5.632, 7.318, 9.088], [8.364, 9.455, 14.098], [8.64, 1.548, 9.944], [8.962, 6.721, 6.616], [0.698, 9.724, 17.132], [8.94, 5.704, 7.895], [10.147, 10.12, 5.58], [3.069, 4.283, 10.976], [7.987, 1.631, 8.411], [7.657, 6.452, 5.645], [0.04, 3.918, 9.052], [5.44, 9.821, 7.542], [5.764, 9.775, 5.935], [8.961, 4.293, 8.692], [10.297, 8.192, 12.699], [7.04, 8.563, 11.153], [10.061, 9.842, 9.92], [3.611, 1.467, 6.016], [2.461, 5.691, 5.503], [7.337, 5.753, 10.906], [8.666, 0.412, 7.614], [9.148, 0.309, 10.861], [1.766, 6.825, 7.75], [1.151, 9.84, 9.317], [6.324, 6.992, 7.689], [8.047, 4.624, 9.986], [3.15, 1.325, 10.499], [6.371, 1.542, 8.484], [6.106, 6.777, 6.084], [0.372, 9.882, 14.617], [8.414, 3.063, 7.762], [5.112, 5.533, 5.68], [2.86, 1.114, 12.078], [1.471, 6.856, 6.141], [6.174, 8.657, 9.804], [4.662, 0.24, 13.694], [4.819, 0.511, 5.34], [3.487, 2.81, 14.004], [8.879, 8.308, 7.02], [3.588, 2.899, 10.285], [3.632, 4.993, 7.727], [3.628, 3.132, 5.694], [0.037, 5.864, 11.113], [9.652, 3.551, 11.841], [0.979, 8.884, 15.778], [8.068, 7.283, 10.941], [1.202, 9.896, 6.086], [1.726, 8.403, 5.607], [3.816, 4.402, 13.92], [1.096, 9.805, 7.691], [4.09, 7.516, 8.77], [7.354, 10.024, 5.608], [9.872, 0.378, 12.34], [1.582, 3.868, 11.463], [0.14, 4.275, 10.785], [10.402, 6.494, 5.874], [4.131, 9.375, 23.226], [9.388, 9.37, 23.238], [5.278, 0.622, 23.66], [4.272, 9.55, 19.878], [6.821, 4.093, 19.893], [0.351, 2.37, 21.842], [8.05, 8.904, 17.248], [5.603, 5.874, 21.841], [5.274, 4.125, 23.655], [4.314, 6.011, 17.597], [4.127, 5.872, 23.226], [8.134, 2.37, 21.655], [6.644, 10.469, 13.58], [1.469, 0.622, 22.124], [9.295, 3.851, 19.422], [5.71, 7.434, 18.0], [7.102, 1.68, 12.94], [3.106, 5.934, 19.436], [0.354, 9.372, 21.843], [8.129, 5.874, 21.655], [5.827, 9.434, 18.538], [9.742, 8.642, 19.402], [7.099, 2.249, 17.618], [1.463, 7.621, 22.12], [7.984, 0.597, 16.693], [7.961, 2.277, 19.472], [7.17, 7.51, 19.877], [2.837, 0.627, 23.599], [1.062, 9.338, 19.117], [0.031, 7.616, 23.653], [8.087, 5.623, 19.52], [5.273, 7.622, 23.657], [0.091, 7.489, 15.717], [10.419, 4.015, 14.755], [8.092, 0.622, 23.617], [8.844, 7.139, 16.687], [4.128, 2.372, 23.228], [6.994, 0.62, 20.14], [2.876, 5.868, 21.637], [1.474, 0.623, 19.964], [1.465, 4.12, 22.121], [2.882, 9.383, 21.638], [4.244, 0.969, 19.898], [5.609, 9.375, 21.847], [0.49, 4.46, 18.436], [9.616, 6.04, 18.173], [2.834, 4.123, 23.594], [9.385, 2.368, 23.238], [0.348, 5.869, 21.838], [3.047, 9.378, 18.36], [8.088, 7.623, 23.612], [6.719, 4.123, 22.137], [0.03, 4.119, 23.656], [8.92, 0.677, 18.55], [2.881, 2.37, 21.637], [1.589, 4.248, 20.022], [2.834, 7.624, 23.589], [9.037, 1.598, 15.452], [7.975, 9.421, 19.423], [1.734, 7.591, 20.003], [9.383, 5.868, 23.237], [5.363, 7.951, 16.076], [8.087, 4.121, 23.611], [8.137, 9.38, 21.656], [2.863, 2.246, 19.297], [0.035, 0.619, 23.658], [3.945, 4.007, 19.269], [6.723, 0.623, 22.141], [7.142, 6.028, 17.693], [5.608, 2.372, 21.848], [6.718, 7.623, 22.138], [4.507, 7.407, 19.716], [3.915, 4.742, 12.305], [1.838, 5.796, 17.798], [6.376, 0.265, 15.59], [8.259, 6.239, 15.043], [4.14, 10.177, 16.351], [2.495, 8.362, 15.639], [0.786, 2.027, 15.628], [7.8, 9.975, 11.279], [0.381, 5.869, 13.666], [2.9, 6.514, 16.261], [2.672, 5.377, 14.582], [6.232, 6.761, 14.209], [3.746, 1.971, 17.444], [5.223, 3.736, 17.364], [0.045, 7.763, 10.799], [2.513, 0.699, 14.834], [8.296, 3.396, 13.603], [1.14, 2.733, 17.796], [5.184, 4.675, 14.759]]}, "structure_after_r2SCAN": {"cell_angstrom": [10.5, 10.5, 29.0], "elements": "O O O Si O Si O Si O O O Si Si O Si O Si O O Si O O O Si Si O O O Si Si O Si O Si O Si O Si O Si O O Si O Si O O O O Si O O O O O O O O O O Si O Si O Si O O O O O Si O Hf Hf O Hf O O O O O O Hf O Hf Hf O Hf O Hf O O O O O Hf Hf Hf O O Hf O Hf O O O O Hf Hf O O O Hf O O O Hf O O Hf O O O Hf O O O O O O Hf O Hf O O O Hf O O Hf O O Hf O O O O O Pm O Pm O Pm Mg O Pm O Pm Mg O Pm O O", "tags": "1110100110100011111010010000001110010101011001001011010100111100100011102221121221221211112211121112121211212121221211222122212121112122121212211111111111111111111", "positions_angstrom": [[2.864, 5.56, 10.006], [1.766, 0.702, 9.741], [4.393, 0.403, 9.902], [3.048, 6.274, 8.572], [5.925, 6.104, 10.155], [3.704, 4.766, 6.106], [3.866, 1.414, 7.617], [10.003, 9.63, 13.229], [1.575, 8.425, 9.989], [5.513, 8.206, 5.492], [7.28, 5.246, 12.366], [8.765, 9.824, 6.424], [5.03, 0.634, 8.434], [2.208, 0.648, 5.668], [3.582, 1.249, 13.435], [6.45, 8.38, 12.552], [5.633, 7.314, 9.091], [8.64, 9.732, 14.135], [8.628, 1.536, 9.914], [8.962, 6.721, 6.616], [0.943, 9.752, 16.725], [8.94, 5.704, 7.895], [10.147, 10.12, 5.58], [3.126, 4.211, 10.856], [7.987, 1.631, 8.411], [7.657, 6.452, 5.645], [0.04, 3.918, 9.052], [5.44, 9.821, 7.542], [5.764, 9.775, 5.935], [8.961, 4.293, 8.692], [10.204, 8.192, 12.553], [7.15, 8.484, 11.107], [9.996, 9.776, 9.798], [3.611, 1.467, 6.016], [2.461, 5.691, 5.503], [7.353, 5.704, 10.851], [8.666, 0.412, 7.614], [9.187, 0.298, 10.765], [1.766, 6.825, 7.75], [1.111, 9.764, 9.305], [6.324, 6.992, 7.689], [8.011, 4.555, 9.95], [3.109, 1.286, 10.423], [6.371, 1.542, 8.484], [6.106, 6.777, 6.084], [0.752, 9.936, 14.213], [8.414, 3.063, 7.762], [5.112, 5.533, 5.68], [2.828, 1.176, 12.011], [1.471, 6.856, 6.141], [6.205, 8.64, 9.819], [4.897, 0.371, 13.277], [4.819, 0.511, 5.34], [3.531, 2.846, 13.904], [8.879, 8.308, 7.02], [3.526, 2.838, 10.08], [3.632, 4.993, 7.727], [3.628, 3.132, 5.694], [0.049, 5.78, 11.159], [9.719, 3.348, 11.684], [1.326, 8.942, 15.391], [8.153, 7.211, 10.774], [1.202, 9.896, 6.086], [1.726, 8.403, 5.607], [4.011, 4.401, 13.695], [1.096, 9.805, 7.691], [4.09, 7.516, 8.77], [7.354, 10.024, 5.608], [10.017, 0.4, 12.152], [1.663, 3.854, 11.446], [0.202, 4.201, 10.771], [10.402, 6.494, 5.874], [4.38, 9.235, 22.723], [9.637, 9.23, 22.735], [5.527, 0.482, 23.157], [4.487, 9.387, 19.44], [7.094, 3.957, 19.354], [0.601, 2.23, 21.338], [8.196, 8.786, 16.781], [5.852, 5.734, 21.338], [5.523, 3.984, 23.152], [4.655, 5.796, 17.251], [4.376, 5.731, 22.722], [8.383, 2.23, 21.152], [6.836, 10.539, 13.317], [1.718, 0.482, 21.62], [9.596, 3.697, 18.878], [5.985, 7.274, 17.64], [7.365, 1.756, 12.825], [3.362, 5.769, 18.973], [0.604, 9.231, 21.34], [8.378, 5.733, 21.151], [6.047, 9.29, 18.12], [9.949, 8.47, 18.745], [7.42, 2.2, 17.106], [1.713, 7.48, 21.616], [8.332, 0.477, 16.136], [8.26, 2.142, 18.934], [7.43, 7.362, 19.396], [3.087, 0.486, 23.095], [1.287, 9.218, 18.665], [0.28, 7.476, 23.15], [8.396, 5.462, 19.03], [5.522, 7.482, 23.153], [0.417, 7.556, 15.342], [10.708, 4.083, 14.496], [8.341, 0.482, 23.113], [9.216, 7.127, 16.37], [4.377, 2.231, 22.724], [7.26, 0.514, 19.634], [3.126, 5.728, 21.133], [1.699, 0.507, 19.486], [1.714, 3.98, 21.617], [3.132, 9.242, 21.135], [4.494, 0.794, 19.521], [5.858, 9.234, 21.343], [0.802, 4.328, 17.882], [9.95, 5.916, 17.756], [3.083, 3.983, 23.091], [9.635, 2.227, 22.734], [0.598, 5.729, 21.334], [3.266, 9.252, 17.916], [8.338, 7.482, 23.108], [6.968, 3.982, 21.634], [0.28, 3.978, 23.152], [9.167, 0.523, 18.023], [3.13, 2.229, 21.134], [1.826, 4.138, 19.509], [3.084, 7.484, 23.085], [9.376, 1.713, 15.079], [8.184, 9.313, 18.912], [1.968, 7.463, 19.517], [9.632, 5.728, 22.734], [5.422, 7.794, 15.754], [8.337, 3.981, 23.108], [8.387, 9.239, 21.152], [3.162, 2.083, 18.836], [0.284, 0.479, 23.155], [4.217, 3.836, 18.894], [6.972, 0.483, 21.637], [7.467, 5.936, 17.208], [5.857, 2.232, 21.344], [6.967, 7.483, 21.635], [4.75, 7.263, 19.308], [4.157, 4.558, 12.067], [2.153, 5.697, 17.302], [6.545, 0.25, 15.315], [8.672, 6.216, 14.702], [4.433, 10.084, 16.06], [2.822, 8.404, 15.255], [1.084, 2.06, 15.148], [7.864, 9.935, 11.27], [0.646, 5.991, 13.525], [3.372, 6.578, 15.873], [2.916, 5.493, 14.214], [6.557, 6.642, 14.109], [4.176, 1.801, 17.086], [5.535, 3.587, 17.064], [-0.082, 7.656, 10.69], [2.849, 0.646, 14.72], [8.578, 3.452, 13.519], [1.513, 2.61, 17.252], [5.377, 4.638, 14.554]]}, "notes_on_the_results": {"known_limit": "Where our DFT code holds a lanthanide's 4f shell in the core, it uses pslibrary's PAW files with an added f projector. That projector was set by agreement with VASP, so a repeat in VASP isn't wholly independent. "}, "run_times": ["melt and quench of 2 cells with the learned potential PET-MAD, 64 runs (163 atoms): 2,687 to 6,973 s each on 4 vCPUs (AMD EPYC, Intel Xeon).", "r²SCAN relaxation in our DFT code, 128 runs (163 atoms): 160 to 1,145 s each on 16 vCPUs (AMD EPYC, Intel Xeon).", "HSE06 single point in our DFT code, 4 runs (163 atoms): 549 to 961 s each on 16 vCPUs (AMD EPYC, Intel Xeon)."]}